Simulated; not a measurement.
{"formula": "Rb2PdF6", "space_group": "Fm-3m", "property": "point defect", "of": {"defect": "Pd vacancy"}, "method": {"name": "r²SCAN supercell at one k-point, searched from several starting structures in PBEsol, corrected for its size, and set against HSE06's band edges", "program": "VASP 6.6.1, with our DFT code for the band edges and the permittivity, and pydefect 0.10.1 for the correction"}, "notes": ["Each charge's spin was chosen at a k-point that splits degenerate levels, and in PBEsol unless another came close there, so a higher one may be the true one. Only the nearest neighbours are listed, so longer bonds may be left out.", "The remaining notes are on the crystal's structure and ground state.", "In our tests on compounds of Rh, Ir, Pd, Pt or Au with oxygen or a halogen, the gap in r²SCAN was typically 30 to 50% narrower than HSE06's, which may itself be too wide."], "caution": "Some of these results are doubtful; see the notes after them.", "structure": {"cell": {"a": 8.538}, "sites": [["Rb", "8c", 0.25, 0.25, 0.25], ["Pd", "4a", 0, 0, 0], ["F", "24e", 0.2246, 0, 0]], "relaxed_in": "r²SCAN", "starting_structure": "a calculated one from the Materials Project"}, "values": {"stable_charges": null, "transition_levels": null, "formation_energy_with_fermi_level_at_valence_band_top_eV": null, "formation_energy_with_fermi_level_in_mid_gap_eV": null}, "ground_state": {"method": "r²SCAN", "program": "our DFT code", "energy_above_hull_meV_per_atom": 0, "magnetic_order": "none"}, "notes_on_the_results": {"notes": ["Charges from +2 to −4 were calculated, in a supercell of 54 atoms whose images lie 10.5 Å apart. There, at one mean-value k-point, away from Γ, VASP relaxed 39 defect structures with PBEsol, and then, with r²SCAN, the best at each charge that the defect held. A relaxation stops, often at its first step in the second functional, once it is predicted to gain under 4 meV more in the first or 8 meV in the second, and that gain is counted. One that runs out of steps may have up to 50 meV left. The size correction (after Kumagai and Oba) uses a static permittivity of 4.9.", "The band edges are HSE06's, by our DFT code, 4.6 eV apart. Aligned by the mean electrostatic potential, HSE06's valence-band top lies 1.32 eV below r²SCAN's, and its conduction-band bottom 0.54 eV above r²SCAN's, whose gap is 2.75 eV with the supercell's settings. Unless it is said below, a deep level stays put while those edges move, so its depth changes by that edge's shift.", "The defect's levels aren't settled, since at a charge of +2, +1, 0, −1 and −2 a run didn't finish or didn't settle.", "The study goes on without counting those runs of the defect, so none of the numbers below is settled. That leaves no calculated state at a charge of +1 and 0, though one there may be stable. It may lie far lower, so any formation energy below may be far too high, and any charge beyond those that were calculated is a guess. As the Fermi level rises through the gap, the defect's charge goes from 0 to −1, then −2, then −3. (0/−1) isn't settled: at a charge of 0, a state that holds its hole may be missing. (−1/−2) lies 4.09 eV above the valence-band top and 0.52 eV below the conduction-band bottom. (−2/−3) lies 4.42 eV above the valence-band top and 0.19 eV below the conduction-band bottom. It isn't known whether the defect can turn positive.", "At a charge of −3, with one unpaired electron and 96% of the atoms' spin on six F, its 6 nearest F (at first 1.92 Å away) move about 0.45 Å outwards. At a charge of −2, one F atom nearby moves 1.5 Å, into the empty site, and then has 2 F at 1.73 Å, while 2 other F atoms move 0.7 to 0.8 Å away from the site. At a charge of −1, with one unpaired electron and 99% of the atoms' spin on six F, its 6 nearest F (at first 1.92 Å away) move about 0.1 Å outwards.", "Formation energy, not settled: 4.57 eV with the Fermi level in mid-gap (6.63 eV or less at the valence-band top and 1.56 eV at the conduction-band bottom), under the conditions of growth that favour the defect most, with a chemical potential, counted from the element at 0 K, of −5.22 eV for Pd, in equilibrium with F₂ gas at 1000 K and 1 bar and solid RbF from the Materials Project. Under the conditions that favour it least, it costs 4.86 eV more.", "At a charge of −2 the defect can capture a hole from the valence-band top, which frees 4.09 eV. Its luminescence isn't settled, since its levels aren't, so these numbers are only for information. The atoms then rearrange, by 15.7 amu^½ Å in mass-weighted distance, and give 1.01 eV to phonons, so the emission peaks at 3.08 eV. Of that relaxation, 0.35 eV is the correction for the cell's size, mostly for the ions' polarisation beyond it. The motion and its forces are only those within the cell. An atom moves by 1.5 Å or more, so that distance is too long if a like site lies nearer. By the forces that set off that motion, the phonons' mean energy is 11 meV, and so the Huang–Rhys factor is 94. That makes the band 0.24 eV wide at half its height in the cold, and 0.54 eV at 300 K. The two states' parabolas cross 2.4 eV up, which is the classical barrier to capture without light. Any error in HSE06's gap passes into these energies.", "At a charge of +2, +1, 0, −1 and −2 at least one starting structure didn't settle, or rearranged the whole cell, and is left out. At a charge of −2 or above, the vacancy's holes can bond the anions around it in many ways. So further starting structures brought those anions together, or moved one towards the empty site. The most promising new structures, if any, were also relaxed in r²SCAN, and count where it finds them clearly lower. A still lower one isn't ruled out. The spin isn't settled, since with three unpaired electrons the charge of −1 lies only about 0.01 eV higher than with one. That near the conduction-band bottom, and at so high a charge, (−2/−3) may not lie in the gap at all, given the error of the correction for the cell's size. Not every starting structure settled in the search for a distortion that traps a hole at a charge of −2, so a lower state at a charge of −1 may have been missed.", "Another form of this crystal is 2 meV per atom lower, so this one may be unstable to a distortion that this supercell can't hold."], "on_the_method": {"known_error": "This sort of defect wasn't checked systematically, but donors' levels deeper than 0.1 eV were 0.4 eV from measured ones on average, and anion vacancies' 0.6 eV; formation energies were 0.5 eV off for Schottky and Frenkel pairs, nearly all in halides, and a like calculation of neutral oxygen vacancies was 0.8 eV off."}}, "run_times": {"this_property": ["Our DFT code, r²SCAN single point (9 atoms, 4×4×4 k-mesh): 6 s on 4 vCPUs (AMD EPYC).", "Our DFT code, HSE06 single point (9 atoms, 4×4×4 k-mesh): 11 s on 16 vCPUs (AMD EPYC).", "Our DFT code, r²SCAN single point with band energies (9 atoms, 5×5×5 k-mesh, bands at 4 k-points): 7 s on 4 vCPUs (AMD EPYC).", "Our DFT code, r²SCAN DFPT Γ-point phonons, permittivity and Born charges with their ground state (9 atoms, 5×5×5 k-mesh, further k-points of its own for the field's response): 17 s on 16 vCPUs (AMD EPYC).", "pydefect, finite-size charge corrections, 28 runs: 2 to 3 s each on 4 vCPUs, summing to 66 s.", "Its runs, timed or not, include those on the perfect crystal, and any on an element, but not those behind its hull of competing phases."]}}